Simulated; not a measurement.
{"formula": "Cu3(PF6)F6", "space_group": "Im-3m", "property": "magnetic moments under pressure", "method": {"name": "r²SCAN, from cells of slightly less and more volume with the shape and atoms relaxed, at 0 K", "program": "dft", "known_error": "In our tests of r²SCAN on three strongly magnetic metals, the net moment's fall with pressure was within 12% of the measured one in two of them, but three times too small in YFe₂, and in 29 crystals whose d ln m/d ln V was 1 or more, another meta-GGA found no magnetic order in half, and typically differed by a factor of two in the rest."}, "notes": ["The remaining notes are on the crystal's structure and ground state.", "Without a U, r²SCAN can turn an insulating oxide or halide with moments into a metal.", "r²SCAN can give a metal moments that are too large, or that the real one lacks, and can choose the wrong order."], "values": {"log_moment_slope_with_log_volume": 0.14, "hydrostatic_bulk_modulus_GPa": 87.6}, "structure": {"cell": {"a": 7.516}, "sites": [["Cu", "6b", 0, 0.5, 0.5], ["P", "2a", 0, 0, 0], ["F", "12d", 0.25, 0, 0.5], ["F", "12e", 0.214, 0, 0]], "relaxed_in": "r²SCAN", "starting_structure": "a calculated one from the Materials Project"}, "ground_state": {"method": "r²SCAN", "program": "dft", "energy_above_hull_meV_per_atom": 56, "magnetic_order": "antiferromagnetic"}, "notes_on_the_results": {"notes": ["With 2% less and more volume (steps of 0.02 in ln V), and the shape and atoms relaxed, in the same magnetic order, the pressure changes by +1.85 and −1.65 GPa, which is a bulk modulus of 87.6 GPa.", "The integral of the spin density's size, which is 0.19 μB per atom, changes by −0.32% when squeezed and by +0.26% when stretched, so d ln m/d ln V is 0.14.", "The remaining notes are on the crystal's structure and ground state.", "The ground state's Fermi level lies about 0.1 eV below a gap of about 1.2 eV, with 2 holes between them for every 32 atoms."]}, "run_times": {"this_property": ["r²SCAN relaxation in a fixed cell, 3 runs (32 atoms, 256 k-points, spin-polarised): from 19 s (2 steps) to 28 s (3 steps) on 16 vCPUs (AMD EPYC), summing to 75 s."]}}